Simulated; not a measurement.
{"formula": "Bi2OSe2", "space_group": "Cmc2_1", "property": "Seebeck coefficient against doping and temperature", "of": {"carriers": "electrons"}, "method": {"name": "Boltzmann equation at a constant relaxation time, on r²SCAN's bands with spin–orbit coupling and without rVV10", "program": "The DFT code and BoltzTraP2 26.3.1", "known_error": "In our tests on 18 doped crystals with gaps under 1 eV in r²SCAN, it missed 76 measured coefficients by 24 μV/K in the median, and nine in ten by under 100."}, "notes": ["BoltzTraP2 interpolated the bands from 221 k-points that symmetry leaves distinct, and misses further points near the edges by about 2 meV.", "The undoped values hang on the gap, and the coefficient above all on the assumption that electrons and holes have the same relaxation time. At 300 and 600 K they hold only for a perfect crystal, since a real one's defects can outnumber so few carriers. At 300 K the coefficient can be tens of μV/K off, since the sums count no state over 18 kT from the Fermi level.", "Each mass is that of one parabolic band with as many electrons and the same conductivity or Seebeck coefficient. Those are of the electrons alone, and count the undoped crystal's own among them.", "The values without an axis are for grains of all orientations side by side.", "While one sign of carrier conducts, the coefficient depends on how the relaxation time changes with energy, and not on its length. The second set of values has scattering in proportion to the density of states, which in doped crystals missed measurements by more, nearly always falling short, and sometimes had the wrong sign.", "Doping only moves the Fermi level in the static crystal's bands, which is crude at 10²¹ per cm³. Phonon drag and polarons are left out, and whether the crystal can be so doped or so heated isn't calculated.", "The remaining notes are on the crystal's structure and ground state.", "Without spin–orbit coupling, the gap in r²SCAN+rVV10 of a compound of Pb, Bi or Po can be far wider than the real one, as it is in PbTe and Bi₂Te₃.", "With spin–orbit coupling a gap in r²SCAN+rVV10 is usually too narrow, so it needn't be nearer the real one than the gap without."], "caution": "Some of these results are doubtful; see the notes after them.", "values": {"net_doping_per_cm3": [1e+18, 1e+19, 1e+20, 1e+21], "seebeck_coefficient_microvolt_per_K": {"300 K": [-313, -138, -42, null], "600 K": [-409, -225, -92, null], "900 K": [-271, -290, -150, -100]}, "seebeck_coefficient_with_scattering_by_density_of_states_microvolt_per_K": {"300 K": [-255, -89, -2, null], "600 K": [-343, -157, -15, null], "900 K": [-327, -208, -45, 38]}, "seebeck_coefficient_by_axis_microvolt_per_K": {"a": {"300 K": [-316, -142, -45, null], "600 K": [-414, -229, -97, null], "900 K": [-308, -297, -154, -93]}, "b": {"300 K": [-314, -140, -44, null], "600 K": [-412, -228, -92, null], "900 K": [-296, -293, -149, -96]}, "c": {"300 K": [-308, -132, -33, null], "600 K": [-397, -213, -81, null], "900 K": [-187, -275, -144, -118]}}, "conductivity_over_relaxation_time_1e18_per_ohm_m_s": {"300 K": [0.11, 1.0, 7.2, null], "600 K": [0.093, 0.89, 6.6, null], "900 K": [0.17, 0.74, 5.7, 29]}, "conductivity_over_relaxation_time_by_axis_1e18_per_ohm_m_s": {"a": {"300 K": [0.12, 1.1, 8.3, null], "600 K": [0.1, 1.0, 7.7, null], "900 K": [0.18, 0.85, 6.7, 34]}, "b": {"300 K": [0.12, 1.1, 8.4, null], "600 K": [0.1, 0.99, 7.6, null], "900 K": [0.18, 0.84, 6.5, 32]}, "c": {"300 K": [0.089, 0.81, 4.7, null], "600 K": [0.073, 0.68, 4.3, null], "900 K": [0.13, 0.54, 3.8, 20]}}, "undoped_seebeck_coefficient_microvolt_per_K": {"300 K": -463, "600 K": -225, "900 K": -169}, "undoped_seebeck_coefficient_with_scattering_by_density_of_states_microvolt_per_K": {"300 K": -924, "600 K": -492, "900 K": -335}, "undoped_seebeck_coefficient_by_axis_microvolt_per_K": {"a": {"300 K": -517, "600 K": -277, "900 K": -224}, "b": {"300 K": -526, "600 K": -263, "900 K": -207}, "c": {"300 K": -325, "600 K": -113, "900 K": -51}}, "undoped_conductivity_over_relaxation_time_1e18_per_ohm_m_s": {"300 K": 1e-05, "600 K": 0.01, "900 K": 0.13}, "undoped_conductivity_over_relaxation_time_by_axis_1e18_per_ohm_m_s": {"a": {"300 K": 1.1e-05, "600 K": 0.011, "900 K": 0.14}, "b": {"300 K": 1.1e-05, "600 K": 0.011, "900 K": 0.14}, "c": {"300 K": 9.3e-06, "600 K": 0.0088, "900 K": 0.11}}, "undoped_carriers_of_each_sign_per_cm3": {"300 K": 70000000000000.0, "600 K": 7.9e+16, "900 K": 1.3e+18}, "fermi_level_above_the_conduction_band_bottom_eV": {"300 K": [-0.03, 0.06, 0.25, null], "600 K": [-0.12, 0.02, 0.22, null], "900 K": [-0.19, -0.05, 0.18, 0.49]}, "conductivity_mass_in_electron_masses": {"300 K": [0.26, 0.28, 0.39, null], "600 K": [0.3, 0.32, 0.43, null], "900 K": [0.38, 0.39, 0.5, 0.98]}, "seebeck_mass_in_electron_masses": {"300 K": [0.24, 0.25, 0.3, null], "600 K": [0.27, 0.28, 0.35, null], "900 K": [0.32, 0.33, 0.44, 1.2]}, "highest_power_factor_over_relaxation_time_1e10_W_per_m_K2_s": {"300 K": 5.0, "600 K": 17, "900 K": 29}, "doping_at_that_power_factor_per_cm3": {"300 K": 7e+20, "600 K": 9e+20, "900 K": 1e+21}, "seebeck_coefficient_at_that_power_factor_microvolt_per_K": {"300 K": -44, "600 K": -78, "900 K": -100}, "with_a_coefficient_of_at_least_100_microvolt_per_K": {"highest_power_factor_over_relaxation_time_1e10_W_per_m_K2_s": {"300 K": 1.9, "600 K": 5.5}, "doping_at_that_power_factor_per_cm3": {"300 K": 1e+19, "600 K": 5e+19}, "seebeck_coefficient_at_that_power_factor_microvolt_per_K": {"300 K": -134, "600 K": -122}}, "gap_of_these_bands_eV": 0.6}, "structure": {"cell": {"a": 3.993, "b": 15.716, "c": 7.801}, "sites": [["Bi", "4a", 0, 0.0568, 0], ["Bi", "4a", 0, 0.3316, 0.1551], ["O", "4a", 0, 0.1012, 0.7345], ["Se", "4a", 0, 0.2946, 0.5158], ["Se", "4a", 0, 0.4493, 0.8673]], "relaxed_in": "r²SCAN+rVV10", "starting_structure": "a calculated one from the Alexandria database"}, "ground_state": {"method": "r²SCAN+rVV10", "program": "dft", "energy_above_hull_meV_per_atom": 70, "magnetic_order": "none"}, "notes_on_the_results": {"notes": ["The undoped crystal's own electrons and holes change the coefficient by 10 μV/K or more up to 10¹⁸ per cm³ at 900 K, and the second set's often at heavier doping and lower temperature too. Those values hang on the gap, and on giving electrons and holes the same relaxation time. r²SCAN usually makes a gap too narrow. HSE06 gives these bands a gap of 0.79 eV.", "The bands have a gap of 0.60 eV, against a gap of 1.34 eV without spin–orbit coupling.", "Within 0.3 eV of their bottom, the conduction bands have minima at a point near k = (0, 0.56, 0) (2 valleys, in one spin–orbit branch). Here k is in the reciprocal axes of the conventional cell. Valleys with a barrier of under 15 meV between them count as one. Where the coupling parts the spins, a valley that is named for a point may lie beside it.", "A null Seebeck coefficient at one doping is where the Fermi level would lie over 0.5 eV beyond the gap, which wasn't calculated.", "The highest power factor is sought among the dopings of 10¹⁷ to 10²¹ per cm³ that give the coefficient the carriers' own sign, and leave the Fermi level within 0.5 eV of the gap. At 300, 600 and 900 K it is still rising at one of those limits. At 300 and 600 K its coefficient is under 100 μV/K in size, so the carriers' own conduction of heat would leave a poor thermoelectric.", "The remaining notes are on the crystal's structure and ground state.", "Another structure of this formula, one from the Materials Project in space group P4/nmm, lies 37 meV per atom below the crystal."]}, "run_times": {"this_property": ["r²SCAN single point, 2 runs (10 atoms): 11 s (40 k-points) and 24 s (160 k-points) on 4 vCPUs (AMD EPYC).", "r²SCAN single point with band energies, 2 runs (10 atoms, 40 k-points): 15 s (bands at 16 k-points) and 35 s (bands at 88 k-points) on 4 vCPUs (AMD EPYC).", "r²SCAN+SOC single point with band energies, 3 runs (10 atoms, 40 k-points): from 20 s (bands at 37 k-points) to 59 s (bands at 104 k-points) on 16 vCPUs, summing to 2.2 min.", "BoltzTraP2, band interpolation and Boltzmann transport (10 atoms, 16 bands, 221 irreducible k-points): 4 s on 4 vCPUs (AMD EPYC).", "BoltzTraP2, band interpolation and search for valleys (10 atoms, 16 bands, 221 irreducible k-points): 2 s on 4 vCPUs (AMD EPYC).", "Together these used 41 vCPU-minutes."]}}